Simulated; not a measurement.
{"formula": "Sc6Pd5In", "space_group": "Immm", "property": "orbital make-up of the electronic states", "method": {"name": "r²SCAN, with Löwdin's projections of the states", "program": "our DFT code", "known_error": "In our tests on 61 crystals, our DFT code and VASP agreed within 0.05 eV on a centre and 1 point on a share nine times in ten, but another choice of orbitals often changes a share by 10 to 60% of itself, and typically moves a centre by 0.1 eV, or by 0.3 for an early metal's d and 0.7 for a metal's p."}, "notes": ["Our DFT code projects the states on free atoms' orbitals, made orthogonal by Löwdin's method, and our own script averages over energy, so counts and shares are approximate.", "A shell's centre is the mean energy of the middle 80% of its filled states, over all its element's atoms, and its marks are the means around their 10% and 90% points. Its count includes its share of the bonds, so a formally empty shell has one too.", "Energies are from the Fermi level, and states are counted down to −12 eV, or −17 for Sc 3d, In 5s and In 5p. A shell may have gaps between its marks, so its centre is a mean and needn't be a level. Weight in a distant band can pull a mark far out, and the centre too.", "Densities of states are of both spins, and are converged to about 5%, except beside narrow peaks and in dips. Those at the Fermi level are averaged over about 0.1 eV, so beside a steep edge they take in its tail.", "The rest of the states lies in shells that aren't named, such as most elements' outer s, or in no orbital, as between the atoms. Most metals' empty p shells aren't projected on, so their neighbours' counts and shares take in part of that weight.", "The d shell of Sc is wide enough to take in part of the neighbours' states, so its weight in the filled states and at the Fermi level can be too high.", "These states are calculated without spin–orbit coupling, which would split In 5p."], "values": {"filled_shells": {"Sc 3d": {"electrons_per_atom": 1.7, "centre_eV": -2.26, "lower_mark_eV": -4.4, "upper_mark_eV": -0.3}, "Pd 4d": {"electrons_per_atom": 9.3, "centre_eV": -3.6, "lower_mark_eV": -4.4, "upper_mark_eV": -2.5}, "In 5s": {"electrons_per_atom": 1.3, "centre_eV": -6.12, "lower_mark_eV": -7.5, "upper_mark_eV": -1.9}, "In 5p": {"electrons_per_atom": 2.8, "centre_eV": -2.48, "lower_mark_eV": -4.8, "upper_mark_eV": -0.5}}, "states_at_the_fermi_level_per_eV_per_atom": 0.64, "mean_states_per_eV_per_atom_in_ranges_from_the_fermi_level": {"−1.5 to 0 eV": 0.53, "−0.3 to 0 eV": 0.61, "0 to 0.3 eV": 0.66, "0 to 1.5 eV": 1.09}, "shares_at_the_fermi_level_percent": {"Sc 3d": 56, "Pd 4d": 13, "In 5p": 6, "In 5s": 1, "the rest": 24}, "states_at_the_fermi_level_per_eV_per_atom_of_its_element": {"Sc 3d": 0.71, "Pd 4d": 0.2, "In 5s": 0.047, "In 5p": 0.47}}, "structure": {"cell": {"a": 4.711, "b": 6.697, "c": 14.144}, "sites": [["Sc", "4g", 0, 0.2345, 0], ["Sc", "8l", 0, 0.2565, 0.3275], ["Pd", "2b", 0, 0.5, 0.5], ["Pd", "4i", 0, 0, 0.1688], ["Pd", "4j", 0.5, 0, 0.3437], ["In", "2c", 0.5, 0.5, 0]], "relaxed_in": "r²SCAN", "starting_structure": "a calculated one from the Alexandria database"}, "ground_state": {"method": "r²SCAN", "program": "our DFT code", "energy_above_hull_meV_per_atom": 31, "magnetic_order": "none"}, "notes_on_the_results": {"notes": ["Within 1.5 eV of the Fermi level the density of states, per eV and atom and averaged over about 0.1 eV, is highest (1.61) at +0.95 eV. Within 1.5 eV of the Fermi level it is lowest (0.44) at the lower end of that range."]}, "run_times": {"this_property": ["Our DFT code, r²SCAN single point with density of states (12 atoms, 8×8×8 k-mesh, 15×15×15 k-mesh for the density of states): 76 s on 16 vCPUs (AMD EPYC)."]}}